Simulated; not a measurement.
{"formula": "Cs2LaPuS4", "space_group": "P2/m", "property": "relaxed structure and formation energy", "method": {"name": "r²SCAN+rVV10", "program": "dft", "known_error": "On compounds of Pa to Cm in our tests, with or without rVV10, it missed over 50 measured formation enthalpies by 0.07 to 0.08 eV per atom and 147 volumes by 2.2% on average."}, "notes": ["A learned potential took the relaxation's first steps, and DFT finished it. No distortion of lower symmetry was looked for, except any that an order of spins or orbitals brings, so the crystal may be unstable against one.", "The values with spin–orbit coupling rest on a further run, with no atom moved and the spins started along c. All the others leave it out. With Pa to Cm we haven't tested the coupling's effect on the formation energy against measurement, and it can differ much between functionals and between programs.", "The hull is built from a list of measured and predicted phases of these elements, in the same method. Most of those were relaxed by a learned potential and then loosely by DFT, which in a few left the potential's cell as it was.", "In our tests the cohesive energies of Th to Cm missed by up to 1 eV per atom.", "The density takes Pu's mass number as 244.", "A label such as Cs1 counts that element's sites, in the structure's order.", "Our list of phases has no other structure of this formula, so none was compared.", "A partly filled 5f shell has several states in r²SCAN, and a calculation can end in one that is up to 0.1 eV per atom above the lowest, with another gap and another ranking of the magnetic orders.", "The moments on plutonium are the spins alone, without the orbital moment, which opposes the spin and is usually as large or larger. The real moments on plutonium, and their order, may be quite different, or they may vanish. With five 5f electrons plutonium's real moment is about 1 μB at most, and with six it is zero, so a larger spin here doesn't mean a larger real moment.", "Plutonium has no stable isotope, so this crystal is radioactive.", "With spin–orbit coupling a gap in r²SCAN+rVV10 is usually too narrow, so it needn't be nearer the real one than the gap without.", "r²SCAN+rVV10 can choose the wrong magnetic order, or give one to a crystal that really has none."], "caution": "Some of these results are doubtful; see the notes after them.", "values": {"formation_energy_eV_per_atom": -2.07, "energy_above_hull_meV_per_atom": 4, "cohesive_energy_eV_per_atom": 4.79, "band_gap_eV": 0.75, "gap_is_direct": false, "least_direct_gap_eV": 0.81, "density_g_per_cm3": 5.16, "volume_Å3_per_atom": 31.26, "magnetic_order": "ferromagnetic", "kind_of_order_is_decided_in_this_method": false, "net_moment_μB_per_formula_unit": 5.0, "formation_energy_with_spin_orbit_eV_per_atom": -2.062, "band_gap_with_spin_orbit_eV": 0.6, "dimensions_of_bonding": 3, "is_polar": false, "nearest_neighbours_Å": {"Pu–S": 2.83, "La–S": 2.9, "Cs–S": 3.48}, "neighbours": {"Cs1": "6 S (2 at 3.53 and 4 at 3.54 Å)", "Cs2": "6 S at 3.48 Å", "La": "6 S (4 at 2.90 and 2 at 2.91 Å) [LaS₆ octahedron, angles 84 to 96°]", "Pu": "6 S (2 at 2.83 and 4 at 2.84 Å) [PuS₆ octahedron, angles 83 to 97°]", "S1": "1 Pu at 2.83 Å, 2 La at 2.90 Å and 3 Cs (2 at 3.48 and 1 at 3.53 Å)", "S2": "2 Pu at 2.84 Å, 1 La at 2.91 Å and 3 Cs (1 at 3.48 and 2 at 3.54 Å)"}, "lowest_mixture_of_other_formulas": [{"formula": "CsPuS2", "space_group": "R-3m", "share_of_atoms": 0.5, "formation_energy_eV_per_atom": -1.953, "structure_is_by_analogy": true}, {"formula": "CsLaS2", "space_group": "P6_3/mmc", "share_of_atoms": 0.5, "formation_energy_eV_per_atom": -2.196, "structure_is_by_analogy": true}], "energy_above_that_mixture_meV_per_atom": 4}, "structure": {"cell": {"a": 7.331, "b": 4.258, "c": 8.378, "beta": 107.02}, "sites": [["Cs", "1a", 0, 0, 0], ["Cs", "1e", 0.5, 0.5, 0], ["La", "1f", 0, 0.5, 0.5], ["Pu", "1g", 0.5, 0, 0.5], ["S", "2m", 0.236, 0, 0.6884], ["S", "2n", 0.2792, 0.5, 0.3151]], "relaxed_in": "r²SCAN+rVV10", "before_relaxation": {"source": "a calculated one from the Alexandria database", "space_group": "P2/m", "cell": {"a": 7.413, "b": 4.264, "c": 8.418, "beta": 107.02}, "sites": [["Cs", "1a", 0, 0, 0], ["Cs", "1e", 0.5, 0.5, 0], ["La", "1f", 0, 0.5, 0.5], ["Pu", "1g", 0.5, 0, 0.5], ["S", "2m", 0.2356, 0, 0.686], ["S", "2n", 0.2826, 0.5, 0.3197]]}}, "notes_on_the_results": {"notes": ["The lowest orders that were compared lie within 1 meV per magnetic atom of each other, so in this method the crystal would order only below about 10 K, if at all, unless other pairs of spins couple more strongly.", "Through its 6 S, La shares edges with 2 La and 4 Pu. Through its 6 S, Pu shares edges with 4 La and 2 Pu. That count leaves out Cs.", "The formation energy is relative to bcc Cs, double hcp La, distorted δ-Pu (not its usual form, antiferromagnetic in r²SCAN+rVV10, unlike the real metal) and orthorhombic S₈.", "The magnetic order is undecided, since the lowest states are too close to rank with confidence.", "The band gap is indirect, from the zone-boundary point k = (0.5, 0.5, −0.5) to the zone-boundary point k = (0, 0.5, 0.5). Both edges of the gap belong to the majority spin. The least direct gap within one spin lies at the zone-boundary point k = (0.5, 0.5, 0). r²SCAN puts the filled 5f levels of plutonium too high and the empty ones too low, so the real gap may be much wider than r²SCAN's. Here k is in the reciprocal axes of the conventional cell."]}, "run_times": {"relaxation_and_ground_state": ["The learned potential PET-OMat, first guess at the structure, which DFT may not use (8 atoms): 8 s on 4 vCPUs (AMD EPYC).", "r²SCAN+rVV10 single point, 4 runs (8 atoms, spin-polarised): from 50 s to 68 s (both of those: 80 k-points, light settings) on 4 vCPUs (Intel Xeon), summing to 4.1 min.", "r²SCAN+rVV10 single point, 10 runs (spin-polarised): from 15 s (16 atoms, 40 k-points, light settings) to 2.3 min (16 atoms, 80 k-points) on 16 vCPUs, summing to 6.6 min.", "r²SCAN+rVV10 relaxation (8 atoms, 72 k-points, spin-polarised, 5 steps): 91 s on 16 vCPUs (Intel Xeon).", "r²SCAN+rVV10 single point with band energies, 2 runs (8 atoms, 160 k-points, spin-polarised): 40 s (bands at 50 k-points) and 56 s (bands at 165 k-points) on 16 vCPUs (Intel Xeon).", "r²SCAN+rVV10 single point with band energies (8 atoms, 50 k-points, bands at 16 k-points, spin-polarised): 80 s on 4 vCPUs (Intel Xeon).", "r²SCAN+rVV10+SOC single point with band energies, 2 runs (8 atoms, 50 k-points): 97 s (bands at 16 k-points) and 3.1 min (with a search for the band edges over many further k-points) on 16 vCPUs (Intel Xeon).", "Together these used 4.2 vCPU-hours."]}}